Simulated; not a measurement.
{"formula": "AsI3", "space_group": "R-3", "property": "an insulator's quasiparticle gap, as photoemission measures it", "method": {"name": "G₀W₀, starting from the crystal as relaxed in r²SCAN+rVV10", "program": "dft", "settings": {"start": "HSE06"}, "as_run": ["G₀W₀ from HSE06, by the DFT code, on the structure that r²SCAN+rVV10 relaxed in the DFT code, with the screening's full dependence on frequency and without spin–orbit coupling or phonons."], "by_quantity": ["band gap, least direct gap: G₀W₀ from HSE06"], "in_general": "One step of many-body perturbation theory corrects a starting functional's band edges for screened exchange and correlation. Excitons, phonons and spin–orbit coupling, which usually lower absorption edges, are left out. Started from r²SCAN it averaged 0.1 eV above 24 simple solids' measured gaps, and started from HSE06 0.3, scattering by 0.2. From r²SCAN, shallow filled d levels left gaps too narrow, by 1.4 eV in CuCl and 0.5 in ZnO, probably partly because our basis is incomplete. The DFT code calculates the quasiparticle levels. Our own scripts extrapolate them in plane waves and k-points, interpolate the corrections onto the crystal's denser bands, and for heavy atoms may estimate spin–orbit coupling from its effect in r²SCAN."}, "notes": ["G₀W₀ from HSE06, by the DFT code, on the structure that r²SCAN+rVV10 relaxed in the DFT code, with the screening's full dependence on frequency and without spin–orbit coupling or phonons."], "caution": "Some of these results are doubtful; see the notes after them.", "structure": {"cell": {"a": 7.156, "c": 20.419}, "sites": [["As", "6c", 0, 0, 0.1824], ["I", "18f", 0.0055, 0.3251, 0.7495]], "relaxed_in": "r²SCAN+rVV10", "starting_structure": "a measured one from the Crystallography Open Database"}, "values": {"band_gap_by_G₀W₀_from_HSE06_in_eV": 3.25, "least_direct_gap_by_G₀W₀_from_HSE06_in_eV": 3.33, "excess_of_the_least_direct_gap_over_the_band_gap_by_G₀W₀_from_HSE06_in_eV": 0.08}, "notes_on_the_results": {"notes": ["Band gap by G₀W₀: 3.25 eV, indirect, from a point near k = (0.14, −0.07, 1.03) to a point near k = (0, 0, 0.67). At their nearest, the two edges' k-points lie 0.17 Å⁻¹ apart. The least direct gap is 3.33 eV, at a point near k = (0.03, 0, 0.83). Here k is in the reciprocal axes of the conventional cell.", "In HSE06, G₀W₀'s two edge states lie 2.82 eV apart. With bare exact exchange in place of HSE06's exchange and correlation they would lie 7.9 eV apart, so screening takes back 4.6 eV. The quasiparticles' weights Z are 0.78 at the top and 0.78 at the bottom.", "Convergence: 16 k-points, with the screening and the empty bands cut off at 100 eV, give an unconverged 3.28 eV. Extrapolating the mesh, from 8 and 16 points, changes that by −0.02 eV. Extrapolating the basis, by runs with harder PAW files and cutoffs of up to 260 eV on a coarser mesh, from r²SCAN, and by a remainder that is fitted to higher cutoffs in small cells, changes it by −0.01 eV. An edge lies between the mesh's points, where the correction is interpolated. The numerical error is about ±0.06 eV, mostly from the basis.", "Spin–orbit coupling narrows r²SCAN's gap by 0.34 eV."], "on_the_method": {"caveats": ["An edge lies between the mesh's points, where the correction is interpolated. The numerical error is about ±0.06 eV, mostly from the basis."], "uncertainty_of_the_calculation": {"band gap": "0.06 eV"}}}, "run_times": {"this_calculation": ["G₀W₀@HSE06 quasiparticle energies with their ground state (8 atoms, 2×2×2 k-mesh, 751 bands, 100 eV screening cutoff): 49 min on 4 vCPUs (AMD EPYC).", "G₀W₀@HSE06 quasiparticle energies with their ground state (8 atoms, 16 k-points, 751 bands, 100 eV screening cutoff): 6.7 min on 16 vCPUs (AMD EPYC).", "G₀W₀@r²SCAN quasiparticle energies with their ground state, 2 runs (8 atoms, 4 k-points): 64 s (751 bands, 100 eV screening cutoff) and 76 s (803 bands, 105 eV screening cutoff) on 4 vCPUs (AMD EPYC).", "G₀W₀@r²SCAN quasiparticle energies with their ground state (8 atoms, 4 k-points, 1,519 bands, 165 eV screening cutoff): 1.8 min on 16 vCPUs (AMD EPYC).", "G₀W₀@r²SCAN quasiparticle energies with their ground state (8 atoms, 4 k-points, 2,939 bands, 260 eV screening cutoff): 3.8 min on 60 vCPUs (AMD EPYC).", "r²SCAN+rVV10 single point with band energies (8 atoms, 50 k-points, bands at 2 k-points): 18 s on 4 vCPUs (AMD EPYC).", "r²SCAN single point, 2 runs (8 atoms): 6 s (50 k-points) and 14 s (162 k-points) on 4 vCPUs (AMD EPYC).", "r²SCAN single point with band energies, 4 runs (8 atoms, 50 k-points): from 6 s (bands at 3 k-points) to 19 s (bands at 85 k-points) on 4 vCPUs (AMD EPYC), summing to 50 s.", "r²SCAN+SOC single point with band energies (8 atoms, 50 k-points, with a search for the band edges over many further k-points): 2.6 min on 16 vCPUs (AMD EPYC).", "Together these used 10 vCPU-hours."]}}